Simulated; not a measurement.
{"formula": "YbPd2SiP", "space_group": "I4mm", "property": "optical response and colour of a metal", "method": {"name": "r²SCAN", "program": "dft", "known_error": "In our tests on 21 metals, its reflectance near 633 nm missed the measured one by 4 percentage points in the median, but by 19 to 28 in copper, TiN and AuAl₂, and in an earlier test by 38 in VN."}, "notes": ["The spectrum is that of independent particles, without local fields or spin–orbit coupling. The free electrons' damping isn't calculated, but taken as 0.1 eV. The transitions between bands are smeared by 0.1 eV, and their lifetimes, which would smooth peaks and dips, are left out.", "A reflectance is a flat surface's at normal incidence, and the colour is that of its mirror reflection in daylight. They and ε are means over polarisations. The film is free-standing and has that mean ε, and the sunlight is AM1.5G. The sphere is far smaller than the wavelength, and a value for a range is a mean over photon energy.", "Correlation, which makes the electrons of a narrow f band heavier, is left out, so the real plasma energies are probably lower. r²SCAN misplaces the f levels of Yb, so the transitions from or to them are unreliable.", "The lowest plasmon is taken as the first energy at which ε₁ rises through zero with an ε₂ under 2, or under 5 if that zero is sharp. The strongest peak of energy loss can lie far higher. Over 8 eV ε₁ often grazes zero, so the plasmon can be many eV wide, and another zero could have counted. Its energy hasn't been tested against measurement.", "The remaining notes are on the crystal's structure and ground state.", "r²SCAN binds trivalent Yb too weakly, by about 0.6 eV for each Yb atom beyond its usual error, and divalent YbCl₂ by 0.4, in our tests against measurement. It also puts Yb's filled 4f levels too high, which narrows the gap of a compound of divalent Yb or closes it."], "caution": "The crystal's structure or ground state is in some doubt; see the notes after the results.", "values": {"unscreened_plasma_energy_of_free_electrons_eV": 4.07, "least_unscreened_plasma_energy_over_polarisations_eV": 3.68, "polarisation_of_plasmon_and_onset": "along c", "lowest_plasmon_eV": 16.31, "interband_onset_eV": null, "reflectance_percent": {"450 nm": 38, "550 nm": 45, "633 nm": 51, "650 nm": 51}, "permittivity_at_633_nm": {"ε1": -1.6, "ε2": 14}, "interband_ε2": {"0.5 eV": 63, "0.75 eV": 40, "1 eV": 21, "1.25 eV": 17, "1.5 eV": 15, "2 eV": 13, "3 eV": 8.4, "5 eV": 6.2}, "plasmonic_quality_−ε1/ε2_at_633_nm": 0.12, "colour_CIELAB": {"L*": 73, "a*": 2, "b*": 8, "C*": 8}, "sunlight_absorbed_by_an_opaque_piece_percent": 47, "daylight_through_a_10_nm_film_percent": 38, "width_of_hyperbolic_range_eV": 0.0, "absorption_of_a_small_sphere_in_water_um2_per_um3": {"400 to 700 nm": 20, "700 to 1350 nm": 7.8}, "mean_interband_ε2_from_800_to_2500_nm": 29}, "structure": {"cell": {"a": 4.084, "c": 9.95}, "sites": [["Yb", "2a", 0, 0, 0], ["Pd", "4b", 0, 0.5, 0.2493], ["Si", "2a", 0, 0, 0.3811], ["P", "2a", 0, 0, 0.6043]], "relaxed_in": "r²SCAN", "starting_structure": "a calculated one from the Open Quantum Materials Database"}, "ground_state": {"method": "r²SCAN", "program": "dft", "energy_above_hull_meV_per_atom": 9, "magnetic_order": "none"}, "notes_on_the_results": {"notes": ["The free electrons' plasma energy is 4.07 eV (3.7 across c and 4.8 along c). The plasmon is given for light polarised along c, where the crystal conducts best. That polarisation's ε₁ first rises through zero at 3.40 eV, but with an ε₂ of 6.9 that is too damped to count as a plasmon. The lowest zero that is sharp, or has little loss, is the plasmon at 16.31 eV.", "For light polarised along c, the ε₂ of the transitions between bands is already over 1 at 0.3 eV, the lowest energy that is looked at, so no onset is given. A clear window, in which it stays under 1 just above the plasmon, is looked for only where the plasmon lies under 5 eV.", "At 633 nm, by axis, ε is 0.59 + 14i across c and −6.1 + 14i along c. Depending on the polarisation, it reflects 47% across c and 58% along c, a contrast of 12 points by the unrounded values.", "The absorption of a small sphere of it in water has no strong, clear peak between 0.5 and 5 eV, but rises to 62 μm² per μm³ by 5 eV. The sphere's plasmon needs ε₁ near −3.5 and a small ε₂.", "From 1.44 eV to 3.40 eV, ε₁ is negative for one polarisation and positive for another, and that is the widest of several such stretches. But to count as hyperbolic it has to be larger in size than ε₂ in both, and no such range is 0.05 eV wide. Within that stretch it comes nearest at 1.68 eV, where ε is 3.9 + 14i across c and −8.8 + 17i along c.", "The remaining notes are on the crystal's structure and ground state.", "Spin–orbit coupling takes the ground state's density of states at the Fermi level from 0.63 to 1.12 per eV per atom. So large a change may come from a sharp peak, and is then unreliable."]}, "run_times": {"this_property": ["r²SCAN single point with independent-particle optics (5 atoms, 864 k-points, 77 bands, k·p interpolation between the k-points): 93 s on 4 vCPUs (Intel Xeon)."]}}